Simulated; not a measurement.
{"formula": "Na3Dy2TmTe6", "space_group": "C2/m", "property": "refractive index and optical absorption", "method": {"name": "r²SCAN+rVV10 by independent particles, moved to HSE06's gap, without excitons, local fields, phonons or spin–orbit coupling", "program": "our DFT code", "known_error": "We have no test with 4f electrons held in the core, and in our tests on 54 other crystals with direct gaps over 1.2 eV, it missed the refractive index measured below the gap by 3% on average."}, "notes": ["If p, d or f levels of Te form a band edge, spin–orbit coupling mixes them, which can brighten a weak or forbidden transition, though not one that parity forbids, and can shrink the spread between polarisations. The 4f electrons of Dy and Tm are held in the core, so every transition from or to them is missing, and the real crystal can absorb light below these onsets.", "The onsets share the error of HSE06's gap. In our tests on six semiconductors with 4f electrons in the core, HSE06's gap was narrower than the measured one, mostly an edge of absorption, by 0.35 eV on average and by up to 0.6.", "Coordinates of k are in the reciprocal axes of the conventional cell.", "The remaining notes are on the crystal's structure and ground state.", "Dy and Tm are calculated as trivalent, with their 4f electrons held in the core, so those moments and levels are left out. Their PAW files are pslibrary's, regenerated with an added f projector that was set by agreement with VASP.", "Tm's empty 4f level may really lie below the conduction band, and narrow the gap.", "The gap in r²SCAN+rVV10 is typically 20 to 30% too narrow, by our tests.", "With spin–orbit coupling a gap in r²SCAN+rVV10 is usually too narrow, so it needn't be nearer the real one than the gap without.", "The ground state's values with spin–orbit coupling are our DFT code's without it, plus the changes that VASP finds in r²SCAN, since our DFT code can't add it with our PAW files that hold 4f electrons in the core."], "caution": "Some of these results are doubtful; see the notes after them.", "structure": {"cell": {"a": 7.571, "b": 13.111, "c": 7.841, "beta": 108.77}, "sites": [["Na", "2a", 0, 0, 0], ["Na", "4g", 0, 0.3321, 0], ["Dy", "4h", 0, 0.1665, 0.5], ["Tm", "2d", 0, 0.5, 0.5], ["Te", "4i", 0.2478, 0, 0.7342], ["Te", "8j", 0.2432, 0.3348, 0.7341]], "relaxed_in": "r²SCAN+rVV10", "starting_structure": "a calculated one from the Alexandria database"}, "values": {"refractive_index_at_long_wavelengths": 2.61, "electronic_permittivity": 6.82, "refractive_index_at_589_nm": 2.93, "refractive_index_at_589_nm_by_polarisation": {"perpendicular to the ab plane": 2.72, "along b": 3.03, "along a": 3.03}, "birefringence_at_long_wavelengths": 0.173, "birefringence_at_589_nm": 0.308, "abbe_number": null, "onset_of_direct_absorption_at_1_per_μm_eV": 2.92, "onset_above_band_gap_eV": 1.13, "onset_of_direct_absorption_at_10_per_μm_eV": 3.0, "direct_absorption_at_589_nm_per_μm": 0, "efficiency_of_an_ideal_solar_cell_0.5_μm_thick_by_direct_absorption_percent": 3.2}, "ground_state": {"method": "r²SCAN+rVV10", "program": "our DFT code", "energy_above_hull_meV_per_atom": 0, "magnetic_order_without_4f_moments": "none"}, "notes_on_the_results": {"notes": ["Every transition is moved up by 0.38 eV, which makes the least direct gap 2.48 eV, as in HSE06. The band gap in HSE06 is 1.79 eV, and without phonons nothing is absorbed between the two.", "The transition across r²SCAN+rVV10's least direct gap, at a point near k = (0.01, 0.8, 0), is forbidden or nearly so: its Kane energy 2|p|²/m is under 0.01 eV. The first transition at that point whose mean Kane energy is 1 eV or more lies 0.79 eV higher.", "Direct absorption that is under 1 per μm, but can still matter in a thick piece, begins at the least direct gap of 2.48 eV.", "Some polarisation reaches 1 per μm at 2.92 eV, and at 3.03 eV all of them do, a spread of 0.11 eV. The first polarisation lies along b and the last perpendicular to the ab plane, 90° apart.", "Up to 9 eV, the mean ε₂, smoothed by 0.1 eV, has peaks of 16 at 3.2 eV and 12 at 5.4 eV.", "The mean index rises by 0.3704 from 656 to 486 nm, for an Abbe number of 5.2, which doesn't count, since the crystal absorbs at or near those wavelengths.", "Sunlight (AM1.5G) offers 19.9 mA/cm² above the band gap of 1.79 eV, of which a film 500 nm thick on a mirror, with no reflection at its front, absorbs 2.4 by direct transitions. With only the radiative loss of a perfect absorber with that gap, a film's efficiency would be 3.2%. With so indirect a gap a real film also absorbs with a phonon's help, as silicon does, and could be far more efficient.", "Spin–orbit coupling, which is left out, narrows the least direct gap by an estimated 0.14 eV, and may move the onsets by as much. A solar cell's efficiency could be far from this one.", "The remaining notes are on the crystal's structure and ground state.", "The ground state's band edges weren't searched for again with spin–orbit coupling, so its gap with that may be too wide."]}, "run_times": {"this_property": ["Our DFT code, HSE06 single point with band energies (12 atoms, 36 k-points, bands at 5 k-points): 2.1 min on 16 vCPUs (AMD EPYC).", "Our DFT code, r²SCAN+rVV10 single point with independent-particle optics (12 atoms, 60 k-points, 158 bands, k·p interpolation between the k-points): 2.0 min on 4 vCPUs (Intel Xeon).", "Our DFT code, r²SCAN+rVV10 single point with independent-particle optics (12 atoms, 60 k-points, 1 k-point for the optics, 39 empty bands): 75 s on 4 vCPUs (Intel Xeon).", "Together these used 46 vCPU-minutes."]}}